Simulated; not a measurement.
{"formula": "Ru5Ir", "space_group": "P-62m", "property": "relaxed structure and formation energy", "method": {"name": "r²SCAN", "program": "dft", "known_error": "On alloys and other crystals with few anions or none in our tests, it missed measured formation enthalpies by 0.05 eV per atom and volumes by 1.5% on average. Its competing phases and elements may have used any of our builds. Put on one zero, their energies agreed within 0.13 meV per atom in nine of ten, but about one magnetic run in fifty ended in another state."}, "notes": ["A learned potential took the relaxation's first steps, and DFT finished it. No distortion of lower symmetry was looked for, except any that an order of spins or orbitals brings, so the crystal may be unstable against one.", "The values with spin–orbit coupling rest on a further run, with no atom moved. All the others leave it out.", "The hull is built from a list of measured and predicted phases of these elements, in the same method. Most of those were relaxed by a learned potential and then loosely by DFT, which in a few left the potential's cell as it was.", "In our tests the cohesive energies of 22 transition metals missed by 0.4 eV per atom on average, and a compound carries its elements' errors in proportion.", "The states at the Fermi level are averaged over about 0.1 eV.", "A label such as Ru1 counts that element's sites, in the structure's order.", "The formation energy is relative to hcp Ru and fcc Ir.", "Our list of phases has no other structure of this formula, so none was compared."], "structure": {"cell": {"a": 4.693, "c": 4.278}, "sites": [["Ru", "2c", "1/3", "2/3", 0], ["Ru", "3g", 0.3353, 0, 0.5], ["Ir", "1a", 0, 0, 0]], "relaxed_in": "r²SCAN", "before_relaxation": {"source": "a calculated one from the Alexandria database", "space_group": "P-62m", "cell": {"a": 4.739, "c": 4.312}, "sites": [["Ru", "2c", "1/3", "2/3", 0], ["Ru", "3g", 0.3346, 0, 0.5], ["Ir", "1a", 0, 0, 0]]}}, "values": {"formation_energy_eV_per_atom": -0.039, "energy_above_hull_meV_per_atom": 0, "cohesive_energy_eV_per_atom": 6.47, "band_gap_eV": 0.0, "states_at_fermi_level_per_eV_per_atom": 0.72, "unenhanced_sommerfeld_coefficient_mJ_per_K2_per_mol_of_atoms": 1.7, "density_g_per_cm3": 14.19, "volume_Å3_per_atom": 13.6, "magnetic_order": "none", "formation_energy_with_spin_orbit_eV_per_atom": -0.042, "band_gap_with_spin_orbit_eV": 0.0, "states_at_fermi_level_with_spin_orbit_per_eV_per_atom": 0.72, "dimensions_of_bonding": 3, "is_polar": false, "nearest_neighbours_Å": {"Ru–Ru": 2.65, "Ru–Ir": 2.66}, "neighbours": {"Ru1": "9 Ru (6 at 2.65 and 3 at 2.71 Å) and 3 Ir at 2.71 Å [anticuboctahedron]", "Ru2": "10 Ru (4 at 2.65, 4 at 2.70 and 2 at 2.73 Å) and 2 Ir at 2.66 Å [anticuboctahedron]", "Ir": "12 Ru (6 at 2.66 and 6 at 2.71 Å) [anticuboctahedron]"}, "lowest_mixture_of_other_formulas": [{"formula": "Ru3Ir", "space_group": "P6_3/mmc", "share_of_atoms": 0.667, "formation_energy_eV_per_atom": -0.058, "structure_is_from": "the Materials Project"}, {"formula": "Ru", "share_of_atoms": 0.333}], "energy_above_that_mixture_meV_per_atom": 0}, "notes_on_the_results": {"notes": ["The relaxed crystal is itself among the listed phases, one from Alexandria.", "No lower state came from starting with parallel spins."]}, "run_times": {"relaxation_and_ground_state": ["The learned potential PET-MAD, first guess at the structure, which DFT may not use (6 atoms): 11 s on 4 vCPUs (Intel Xeon).", "r²SCAN single point, 5 runs (6 atoms): from 7 s to 16 s (both of those: 8×8×8 k-mesh, spin-polarised, light settings) on 4 vCPUs, summing to 53 s.", "r²SCAN relaxation, 2 runs (6 atoms): 13 s (576 k-points, 5 steps) and 17 s (1,452 k-points, 4 steps) on 4 vCPUs.", "r²SCAN single point with band energies (6 atoms, 9×9×9 k-mesh, bands at 210 k-points): 25 s on 4 vCPUs (AMD EPYC).", "r²SCAN single point with density of states (6 atoms, 252 k-points, 2,016-point k-mesh for the density of states): 24 s on 4 vCPUs (Intel Xeon Platinum 8488C).", "r²SCAN+SOC single point with density of states (6 atoms, 252 k-points, 2,016-point k-mesh for the density of states): 45 s on 4 vCPUs (Intel Xeon 6975P-C).", "Together these used 13 vCPU-minutes."]}}